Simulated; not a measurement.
{"formula": "RhSbS3", "space_group": "Pnma", "property": "point defect", "of": {"defect": "N on S's site", "site": ["S", "4c", 0.2989, 0.25, 0.2109]}, "method": {"name": "r²SCAN supercell at one k-point, searched from several starting structures in PBEsol, corrected for its size, and set against HSE06's band edges", "program": "VASP 6.6.1, with our DFT code for the band edges and the permittivity, and pydefect 0.10.1 for the correction", "known_error": "Twenty-four acceptors' levels were 0.26 eV from measured ones on average, and mostly too deep; formation energies were 0.5 eV off for Schottky and Frenkel pairs, nearly all in halides, and a like calculation of neutral oxygen vacancies was 0.8 eV off."}, "notes": ["This method has missed carriers that trap themselves on low-spin Co in its oxides, so it may miss one on Rh here, and a level near a band edge may in truth be deeper.", "N₂ is taken as no richer than at 1000 K and 1 bar, and all else is at 0 K."], "caution": "Some of these results are doubtful; see the notes after them.", "structure": {"cell": {"a": 8.754, "b": 3.666, "c": 12.498}, "sites": [["Rh", "4c", 0.1637, 0.25, 0.048], ["Sb", "4c", 0.0108, 0.25, 0.6697], ["S", "4c", 0.1745, 0.25, 0.4948], ["S", "4c", 0.2989, 0.25, 0.2109], ["S", "4c", 0.4952, 0.25, 0.6014]], "relaxed_in": "r²SCAN", "starting_structure": "a calculated one from the Alexandria database"}, "values": {"host_band_gap_eV": 1.24, "stable_charges": [0, -1], "transition_levels": [{"charges": "0/-1", "above_valence_band_eV": 0.3, "below_conduction_band_eV": 0.94}], "formation_energy_with_fermi_level_at_valence_band_top_eV": {"+1": 3.47, "0": 2.88, "-1": 3.19}, "formation_energy_with_fermi_level_in_mid_gap_eV": 2.57, "growth_for_these_energies": {"favours_the_defect": "most", "chemical_potentials_from_elements_at_0_K_eV": {"N": -1.03, "S": -0.23}, "in_equilibrium_with": ["the phases into which the crystal would decompose, in its place", "N₂ gas at 1000 K and 1 bar", "solid RhSbS₄ from Alexandria", "solid RhSbS from the Materials Project"]}, "unpaired_electrons": {"0": 1, "-1": 0}}, "ground_state": {"method": "r²SCAN", "program": "our DFT code", "energy_above_hull_meV_per_atom": 12, "magnetic_order": "none"}, "notes_on_the_results": {"notes": ["Charges from +1 to −1 were calculated, in a supercell of 60 atoms whose images lie 9.5 Å apart. There, at one mean-value k-point, away from Γ, VASP relaxed ten defect structures with PBEsol, and then, with r²SCAN, the best at each charge that the defect held. A relaxation stops, often at its first step in the second functional, once it is predicted to gain under 4 meV more in the first or 8 meV in the second, and that gain is counted. One that runs out of steps may have up to 50 meV left. The size correction (after Kumagai and Oba) uses a static permittivity of 17 to 46 by axis. Of three sites it is on the one that is lowest at a charge of −1, by 0.91 and 1.03 eV in PBEsol. Its other charges were started only there, and on another site its levels may differ.", "Aligned by the mean electrostatic potential, HSE06's valence-band top lies 0.34 eV below r²SCAN's, and its conduction-band bottom 0.14 eV above r²SCAN's, whose gap is 0.76 eV with the supercell's settings. These values leave out spin–orbit coupling, which hardly changes the ground state's gap. Unless it is said below, a deep level stays put while those edges move, so its depth changes by that edge's shift.", "At a charge of −1, it has 2 Sb at 2.07 Å and 1 Rh at 2.14 Å, where S had 1 Rh at 2.35 Å and 2 Sb at 2.53 Å, and lies 0.4 Å off the site. At a charge of 0, with one unpaired electron and 35% of the atoms' spin on one Rh and one N, it has 2 Sb at 2.08 Å and 1 Rh at 2.09 Å, where S had 1 Rh at 2.35 Å and 2 Sb at 2.53 Å, and lies 0.4 Å off the site.", "These energies put the crystal 12 meV per atom above its competing phases of other formulas, which is within the functional's error, so it is taken as level with them, which narrows the chemical potentials' range or fixes them.", "The following capture's numbers are only for information, and aren't settled, since its level may in truth be shallow. At a charge of 0 the defect can capture an electron from the conduction-band bottom, which frees 0.94 eV. The atoms then move, by 1.2 amu^½ Å in mass-weighted distance, and give 0.07 eV to phonons, so the emission peaks at 0.87 eV. Of that relaxation, 0.04 eV is the correction for the cell's size, mostly for the ions' polarisation beyond it. The motion and its forces are only those within the cell. They relax too little within the cell for the phonons' energy to be told from noise, but by a classical estimate the band is 0.14 eV wide at half its height at 300 K. As it came, that energy is 33 meV, for a Huang–Rhys factor of 2.2, which is only for information. The two states' parabolas cross 2.6 eV up, which is the classical barrier to capture without light. Any error in HSE06's gap passes into these energies.", "At a charge of +1, where it isn't stable, the last carriers may be the band's own, which only so small a cell holds near the defect. The depth of the level (0/−1) is nearly all the valence-band top's move to HSE06's and the size correction, so it may in truth be shallow. Only the nearest neighbours are listed, so longer bonds may be left out.", "The remaining notes are on the crystal's structure and ground state.", "Without spin–orbit coupling, a narrow gap in r²SCAN of a compound of Sb, Te, Hg or Tl can be too wide as well as too narrow."]}, "run_times": {"this_property": ["Our DFT code, r²SCAN single point (20 atoms, 30 k-points): 11 s on 4 vCPUs (Intel Xeon).", "Our DFT code, HSE06 single point with band energies (20 atoms, 48 k-points, bands at 6 k-points): 90 s on 32 vCPUs (AMD EPYC).", "Our DFT code, HSE06 single point (20 atoms, 48 k-points): 70 s on 32 vCPUs (AMD EPYC).", "Our DFT code, r²SCAN single point with band energies (20 atoms, 48 k-points, bands at 4 k-points): 37 s on 4 vCPUs (Intel Xeon).", "Our DFT code, r²SCAN DFPT Γ-point phonons, permittivity and Born charges with their ground state (20 atoms, 60 k-points, further k-points of its own for the field's response): 1.9 min on 16 vCPUs (AMD EPYC).", "pydefect, finite-size charge corrections, 12 runs: 2 s each on 4 vCPUs, summing to 24 s.", "Its runs, timed or not, include those on the perfect crystal, and any on an element, but not those behind its hull of competing phases."]}}